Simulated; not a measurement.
{"formula": "Ba2MgRh2", "space_group": "Immm", "property": "relaxed structure and formation energy", "method": {"name": "r²SCAN", "program": "dft", "known_error": "On alloys and other crystals with few anions or none in our tests, it missed measured formation enthalpies by 0.05 eV per atom and volumes by 1.5% on average. Its competing phases and elements may have used any of our builds. Put on one zero, their energies agreed within 0.13 meV per atom in nine of ten, but about one magnetic run in fifty ended in another state."}, "notes": ["A learned potential took the relaxation's first steps, and DFT finished it. No distortion of lower symmetry was looked for, except any that an order of spins or orbitals brings, so the crystal may be unstable against one.", "The hull is built from a list of measured and predicted phases of these elements, in the same method. Most of those were relaxed by a learned potential and then loosely by DFT, which in a few left the potential's cell as it was.", "In our tests the cohesive energies of 22 transition metals missed by 0.4 eV per atom on average, and a compound carries its elements' errors in proportion.", "The states at the Fermi level are averaged over about 0.1 eV.", "The formation energy is relative to bcc Ba, hcp Mg and fcc Rh.", "Our list of phases has no other structure of this formula, so none was compared."], "structure": {"cell": {"a": 4.272, "b": 6.22, "c": 9.748}, "sites": [["Ba", "4i", 0, 0, 0.3077], ["Mg", "2b", 0, 0.5, 0.5], ["Rh", "4g", 0, 0.255, 0]], "relaxed_in": "r²SCAN", "before_relaxation": {"source": "a calculated one from the Alexandria database", "space_group": "Immm", "cell": {"a": 4.365, "b": 6.219, "c": 9.836}, "sites": [["Ba", "4i", 0, 0, 0.3063], ["Mg", "2b", 0, 0.5, 0.5], ["Rh", "4g", 0, 0.2519, 0]]}}, "values": {"formation_energy_eV_per_atom": -0.256, "energy_above_hull_meV_per_atom": 65, "cohesive_energy_eV_per_atom": 3.59, "band_gap_eV": 0.0, "states_at_fermi_level_per_eV_per_atom": 0.34, "unenhanced_sommerfeld_coefficient_mJ_per_K2_per_mol_of_atoms": 0.8, "density_g_per_cm3": 6.47, "volume_Å3_per_atom": 25.9, "magnetic_order": "none", "dimensions_of_bonding": 3, "is_polar": false, "nearest_neighbours_Å": {"Mg–Rh": 2.66, "Ba–Rh": 3.22}, "neighbours": {"Ba": "6 Rh (4 at 3.22 and 2 at 3.39 Å), 4 Mg (2 at 3.63 and 2 at 3.68 Å) and 5 Ba (1 at 3.75 and 4 at 3.94 Å)", "Mg": "4 Rh at 2.66 Å and 8 Ba (4 at 3.63 and 4 at 3.68 Å) [icosahedron]", "Rh": "2 Mg at 2.66 Å (107° apart), 2 Rh at 3.05 and 3.17 Å and 6 Ba (4 at 3.22 and 2 at 3.39 Å)"}, "lowest_mixture_of_other_formulas": [{"formula": "Ba3Rh", "space_group": "C2/m", "share_of_atoms": 0.4, "formation_energy_eV_per_atom": -0.224, "structure_is_by_analogy": true}, {"formula": "MgRh", "space_group": "Pm-3m", "share_of_atoms": 0.4, "formation_energy_eV_per_atom": -0.467, "structure_is_from": "the Materials Project"}, {"formula": "BaRh", "space_group": "R-3m", "share_of_atoms": 0.2, "formation_energy_eV_per_atom": -0.223, "structure_is_from": "Alexandria"}], "energy_above_that_mixture_meV_per_atom": 65}, "notes_on_the_results": {"notes": ["No lower state came from starting with parallel spins."]}, "run_times": {"relaxation_and_ground_state": ["The learned potential PET-MAD, first guess at the structure, which DFT may not use (5 atoms): 15 s on 4 vCPUs (AMD EPYC).", "r²SCAN single point, 5 runs (5 atoms): from 9 s (256 k-points, light settings) to 14 s (675 k-points) on 4 vCPUs (AMD EPYC), summing to 58 s.", "r²SCAN relaxation (5 atoms, 300 k-points, 6 steps): 20 s on 4 vCPUs (AMD EPYC).", "r²SCAN relaxation (5 atoms, 675 k-points, 4 steps): 10 s on 16 vCPUs (AMD EPYC).", "r²SCAN single point with band energies (5 atoms, 320 k-points, bands at 268 k-points): 20 s on 4 vCPUs (AMD EPYC).", "Together these used 10 vCPU-minutes."]}}